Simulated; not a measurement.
{"formula": "MgTiO(BO3)", "space_group": "P2_1/c", "property": "electronic permittivity and Born charges", "method": {"name": "HSE06 perturbation theory, with the ions held, on the structure from r²SCAN+U (U = 1.4 eV on Ti), in its magnetic order and averaged over that order's domains", "program": "dft", "known_error": "In our tests of HSE06 on 15 magnetic insulators, beside four in which it gave no value or didn't finish, the electronic permittivity was typically 6% from the measured one, and no crystal's mean error was much over 10%, except in two compounds of Eu, whose values were 20 and 51% too high."}, "notes": ["The indices and the reflectance, at normal incidence, hold well below the gap and above the vibrations, and the polarisability is by Clausius and Mossotti's relation. A single permittivity is a mean over directions, and the single index and the reflectance follow from the mean electronic permittivity. The principal indices are listed lowest first, and the birefringence is their spread.", "Tensors have x along a and y in the plane of a and b, and a Born tensor is that of the atom at its site's listed position, with a row for each direction of the field. An element's sites are numbered in the structure's order.", "The structure's stability wasn't tested in HSE06.", "The remaining notes are on the crystal's structure and ground state.", "r²SCAN+U can choose the wrong magnetic order, or give one to a crystal that really has none.", "A U can give moments to a compound with one d electron that really has none, as it does the metal SrVO₃, and VO₂, whose ions really pair.", "With a U, an order of the d orbitals can distort a crystal far more than it really does."], "structure": {"cell": {"a": 3.14, "b": 9.323, "c": 9.982, "beta": 108.22}, "sites": [["Mg", "4e", 0.0642, 0.0982, 0.3093], ["Ti", "4e", 0.3139, 0.6222, 0.569], ["B", "4e", 0.3801, 0.1667, 0.6258], ["O", "4e", 0.1308, 0.0001, 0.8856], ["O", "4e", 0.2555, 0.2349, 0.4931], ["O", "4e", 0.3789, 0.0233, 0.6337], ["O", "4e", 0.4957, 0.7489, 0.2529]], "relaxed_in": "r²SCAN+U (U = 1.4 eV on Ti)", "starting_structure": "a calculated one from the Open Quantum Materials Database"}, "values": {"electronic_permittivity": 3.36, "refractive_index": 1.83, "principal_refractive_indices": [1.807, 1.827, 1.863], "birefringence": 0.056, "reflectance_below_the_gap": 0.086, "electronic_polarisability_Å3_per_formula_unit": 7.29, "electronic_permittivity_tensor": [[3.47, 0, -0.01], [0, 3.34, 0], [-0.01, 0, 3.27]], "born_charges_e": [{"site": "Mg", "mean": 2.23, "tensor": [[2.08, -0.01, -0.02], [0, 2.42, 0.14], [0, 0.3, 2.19]]}, {"site": "Ti", "mean": 3.47, "tensor": [[4.54, 0.21, -0.07], [0.12, 3.13, 0.45], [-0.03, 0.25, 2.75]]}, {"site": "B", "mean": 2.16, "tensor": [[0.74, 0.07, 0.01], [0.04, 2.72, -0.65], [-0.01, -0.11, 3.03]]}, {"site": "O1", "mean": -2.27, "tensor": [[-3.16, 0.13, 0.03], [0.04, -1.91, 0.16], [-0.01, -0.01, -1.73]]}, {"site": "O2", "mean": -1.94, "tensor": [[-1.63, -0.06, 0.05], [-0.09, -2.04, 0.78], [0.05, 0.63, -2.16]]}, {"site": "O3", "mean": -1.78, "tensor": [[-1.29, -0.04, 0.03], [-0.02, -2.51, 0.21], [0, 0.06, -1.53]]}, {"site": "O4", "mean": -1.87, "tensor": [[-1.27, 0.02, -0.02], [0.01, -1.81, 0.19], [0, -0.06, -2.55]]}]}, "ground_state": {"method": "r²SCAN+U", "program": "dft", "energy_above_hull_meV_per_atom": 0, "magnetic_order": "antiferromagnetic"}, "notes_on_the_results": {"notes": ["The remaining notes are on the crystal's structure and ground state.", "The crystal's relaxation began in space group Pnma with 28 atoms in the primitive cell, and didn't keep that symmetry."]}, "run_times": {"this_property": ["HSE06 single point (56 atoms, 10 k-points, spin-polarised): 60 min on 16 vCPUs (Intel Xeon).", "HSE06 DFPT permittivity and Born charges with their ground state (56 atoms, 10 k-points, further k-points of its own for the field's response, spin-polarised): 31 min on 32 vCPUs (Intel Xeon).", "Together these used 32 vCPU-hours."]}}